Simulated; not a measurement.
{"formula": "La2O3", "space_group": "Ia-3", "property": "shifts of the vibrations at Γ with pressure", "method": {"name": "harmonic modes at Γ, from force constants by perturbation theory in r²SCAN, in cells with 2% less and more volume, with the shape and atoms relaxed", "program": "The DFT code, with our own scripts for the modes and their slopes", "known_error": "In our tests on 14 insulators without moments, half of 62 measured slopes, all under 10 cm⁻¹ per GPa, were met within 0.4, and nine in ten within 1.1."}, "notes": ["A Grüneisen parameter is −d ln ν/d ln V, and a slope is that times the frequency over the bulk modulus, both at zero pressure and 0 K.", "In our tests, two codes' Grüneisen parameters differed by up to 0.15 for lines above 170 cm⁻¹, and mostly by up to 0.4 for those from 90 to 150, and none under 90 was compared. For a line near 90 cm⁻¹ that pressure softens fast, they were −5.9 and −4.4.", "Polar modes are taken at their transverse frequencies.", "The remaining notes are on the crystal's structure and ground state.", "The gap in r²SCAN is typically 20 to 30% too narrow, by our tests."], "values": {"highest_mode_slope_cm-1_per_GPa": 5.8, "highest_mode_gruneisen_parameter": 1.36, "least_gruneisen_parameter_of_modes_from_50_cm-1": -1.4, "modes": [{"frequency_cm-1": 76, "symmetry": "Au", "allowed_in": "neither Raman nor infrared", "gruneisen_parameter": -1.4, "slope_cm-1_per_GPa": -0.9, "kinetic_energy_and_motion": "La 95%"}, {"frequency_cm-1": 81, "symmetry": "Tu", "allowed_in": "infrared", "gruneisen_parameter": -1.1, "slope_cm-1_per_GPa": -0.7, "kinetic_energy_and_motion": "La 93%"}, {"frequency_cm-1": 89, "symmetry": "Eu", "allowed_in": "neither Raman nor infrared", "gruneisen_parameter": 0.6, "slope_cm-1_per_GPa": 0.4, "kinetic_energy_and_motion": "La 95%"}, {"frequency_cm-1": 91, "symmetry": "Tg", "allowed_in": "Raman", "gruneisen_parameter": -0.1, "slope_cm-1_per_GPa": -0.1, "kinetic_energy_and_motion": "La 94%"}, {"frequency_cm-1": 94, "symmetry": "Tg", "allowed_in": "Raman", "gruneisen_parameter": 0.5, "slope_cm-1_per_GPa": 0.4, "kinetic_energy_and_motion": "La 95%"}, {"frequency_cm-1": 110, "symmetry": "Tu", "allowed_in": "infrared", "gruneisen_parameter": 1.1, "slope_cm-1_per_GPa": 1.0, "kinetic_energy_and_motion": "La 96%"}, {"frequency_cm-1": 115, "symmetry": "Ag", "allowed_in": "Raman", "gruneisen_parameter": 1.6, "slope_cm-1_per_GPa": 1.5, "kinetic_energy_and_motion": "La 94%"}, {"frequency_cm-1": 121, "symmetry": "Tu", "allowed_in": "infrared", "gruneisen_parameter": 1.6, "slope_cm-1_per_GPa": 1.6, "kinetic_energy_and_motion": "La 97%"}, {"frequency_cm-1": 126, "symmetry": "Tu", "allowed_in": "infrared", "gruneisen_parameter": 1.4, "slope_cm-1_per_GPa": 1.5, "kinetic_energy_and_motion": "La 99%"}, {"frequency_cm-1": 132, "symmetry": "Tg", "allowed_in": "Raman", "gruneisen_parameter": 1.5, "slope_cm-1_per_GPa": 1.7, "kinetic_energy_and_motion": "La 96%"}, {"frequency_cm-1": 141, "symmetry": "Tu", "allowed_in": "infrared", "gruneisen_parameter": 1.5, "slope_cm-1_per_GPa": 1.8, "kinetic_energy_and_motion": "La 95%"}, {"frequency_cm-1": 143, "symmetry": "Eg", "allowed_in": "Raman", "gruneisen_parameter": 1.0, "slope_cm-1_per_GPa": 1.2, "kinetic_energy_and_motion": "La 95%"}, {"frequency_cm-1": 162, "symmetry": "Au", "allowed_in": "neither Raman nor infrared", "gruneisen_parameter": 1.5, "slope_cm-1_per_GPa": 2.1, "kinetic_energy_and_motion": "La 94%"}, {"frequency_cm-1": 171, "symmetry": "Tg", "allowed_in": "Raman", "gruneisen_parameter": 1.69, "slope_cm-1_per_GPa": 2.4, "kinetic_energy_and_motion": "La 92%"}, {"frequency_cm-1": 175, "symmetry": "Tu", "allowed_in": "infrared", "gruneisen_parameter": 1.76, "slope_cm-1_per_GPa": 2.6, "kinetic_energy_and_motion": "La 87%"}, {"frequency_cm-1": 176, "symmetry": "Eu", "allowed_in": "neither Raman nor infrared", "gruneisen_parameter": 1.85, "slope_cm-1_per_GPa": 2.8, "kinetic_energy_and_motion": "La 93%"}, {"frequency_cm-1": 177, "symmetry": "Tg", "allowed_in": "Raman", "gruneisen_parameter": 1.53, "slope_cm-1_per_GPa": 2.3, "kinetic_energy_and_motion": "La 94%"}, {"frequency_cm-1": 219, "symmetry": "Tu", "allowed_in": "infrared", "gruneisen_parameter": 1.07, "slope_cm-1_per_GPa": 2.0, "kinetic_energy_and_motion": "La 95%"}, {"frequency_cm-1": 225, "symmetry": "Tu", "allowed_in": "infrared", "gruneisen_parameter": 1.85, "slope_cm-1_per_GPa": 3.5, "kinetic_energy_and_motion": "O 86%; stretches La–O"}, {"frequency_cm-1": 237, "symmetry": "Au", "allowed_in": "neither Raman nor infrared", "gruneisen_parameter": 2.37, "slope_cm-1_per_GPa": 4.7, "kinetic_energy_and_motion": "O 95%; stretches La–O"}, {"frequency_cm-1": 243, "symmetry": "Tu", "allowed_in": "infrared", "gruneisen_parameter": 2.6, "slope_cm-1_per_GPa": 5.3, "kinetic_energy_and_motion": "O 89%; stretches La–O"}, {"frequency_cm-1": 247, "symmetry": "Tg", "allowed_in": "Raman", "gruneisen_parameter": 1.36, "slope_cm-1_per_GPa": 2.8, "kinetic_energy_and_motion": "O 95%; stretches La–O"}, {"frequency_cm-1": 252, "symmetry": "Tg", "allowed_in": "Raman", "gruneisen_parameter": 1.28, "slope_cm-1_per_GPa": 2.7, "kinetic_energy_and_motion": "O 98%; stretches La–O"}, {"frequency_cm-1": 255, "symmetry": "Tu", "allowed_in": "infrared", "gruneisen_parameter": 2.03, "slope_cm-1_per_GPa": 4.3, "kinetic_energy_and_motion": "O 94%; stretches La–O"}, {"frequency_cm-1": 259, "symmetry": "Eg", "allowed_in": "Raman", "gruneisen_parameter": 1.66, "slope_cm-1_per_GPa": 3.6, "kinetic_energy_and_motion": "O 98%; stretches La–O"}, {"frequency_cm-1": 272, "symmetry": "Tg", "allowed_in": "Raman", "gruneisen_parameter": 2.21, "slope_cm-1_per_GPa": 5.1, "kinetic_energy_and_motion": "O 97%; stretches La–O"}, {"frequency_cm-1": 272, "symmetry": "Eu", "allowed_in": "neither Raman nor infrared", "gruneisen_parameter": 1.67, "slope_cm-1_per_GPa": 3.8, "kinetic_energy_and_motion": "O 97%; stretches La–O"}, {"frequency_cm-1": 273, "symmetry": "Tu", "allowed_in": "infrared", "gruneisen_parameter": 1.1, "slope_cm-1_per_GPa": 2.5, "kinetic_energy_and_motion": "O 96%"}, {"frequency_cm-1": 279, "symmetry": "Tu", "allowed_in": "infrared", "gruneisen_parameter": 2.17, "slope_cm-1_per_GPa": 5.1, "kinetic_energy_and_motion": "O 91%; stretches La–O"}, {"frequency_cm-1": 288, "symmetry": "Ag", "allowed_in": "Raman", "gruneisen_parameter": 1.46, "slope_cm-1_per_GPa": 3.5, "kinetic_energy_and_motion": "O 95%; stretches La–O"}, {"frequency_cm-1": 295, "symmetry": "Eg", "allowed_in": "Raman", "gruneisen_parameter": 2.16, "slope_cm-1_per_GPa": 5.4, "kinetic_energy_and_motion": "O 97%; stretches La–O"}, {"frequency_cm-1": 299, "symmetry": "Tg", "allowed_in": "Raman", "gruneisen_parameter": 2.0, "slope_cm-1_per_GPa": 5.0, "kinetic_energy_and_motion": "O 96%; stretches La–O"}, {"frequency_cm-1": 302, "symmetry": "Tg", "allowed_in": "Raman", "gruneisen_parameter": 2.03, "slope_cm-1_per_GPa": 5.2, "kinetic_energy_and_motion": "O 96%; stretches La–O"}, {"frequency_cm-1": 313, "symmetry": "Eu", "allowed_in": "neither Raman nor infrared", "gruneisen_parameter": 1.22, "slope_cm-1_per_GPa": 3.2, "kinetic_energy_and_motion": "O 95%; stretches La–O"}, {"frequency_cm-1": 318, "symmetry": "Ag", "allowed_in": "Raman", "gruneisen_parameter": 1.94, "slope_cm-1_per_GPa": 5.2, "kinetic_energy_and_motion": "O 98%; stretches La–O"}, {"frequency_cm-1": 320, "symmetry": "Tu", "allowed_in": "infrared", "gruneisen_parameter": 0.83, "slope_cm-1_per_GPa": 2.2, "kinetic_energy_and_motion": "O 98%; stretches La–O"}, {"frequency_cm-1": 335, "symmetry": "Au", "allowed_in": "neither Raman nor infrared", "gruneisen_parameter": 1.82, "slope_cm-1_per_GPa": 5.1, "kinetic_energy_and_motion": "O 99%; stretches La–O"}, {"frequency_cm-1": 344, "symmetry": "Tg", "allowed_in": "Raman", "gruneisen_parameter": 1.22, "slope_cm-1_per_GPa": 3.5, "kinetic_energy_and_motion": "O 97%; stretches La–O"}, {"frequency_cm-1": 345, "symmetry": "Tu", "allowed_in": "infrared", "gruneisen_parameter": 1.97, "slope_cm-1_per_GPa": 5.7, "kinetic_energy_and_motion": "O 99%; stretches La–O"}, {"frequency_cm-1": 356, "symmetry": "Tg", "allowed_in": "Raman", "gruneisen_parameter": 1.64, "slope_cm-1_per_GPa": 4.9, "kinetic_energy_and_motion": "O 99%; stretches La–O"}, {"frequency_cm-1": 362, "symmetry": "Tu", "allowed_in": "infrared", "gruneisen_parameter": 1.66, "slope_cm-1_per_GPa": 5.0, "kinetic_energy_and_motion": "O 99%; stretches La–O"}, {"frequency_cm-1": 450, "symmetry": "Au", "allowed_in": "neither Raman nor infrared", "gruneisen_parameter": 0.78, "slope_cm-1_per_GPa": 3.0, "kinetic_energy_and_motion": "O 96%; stretches La–O"}, {"frequency_cm-1": 472, "symmetry": "Tg", "allowed_in": "Raman", "gruneisen_parameter": 1.05, "slope_cm-1_per_GPa": 4.2, "kinetic_energy_and_motion": "O 96%; stretches La–O"}, {"frequency_cm-1": 491, "symmetry": "Tu", "allowed_in": "infrared", "gruneisen_parameter": 1.28, "slope_cm-1_per_GPa": 5.3, "kinetic_energy_and_motion": "O 96%; stretches La–O"}, {"frequency_cm-1": 496, "symmetry": "Ag", "allowed_in": "Raman", "gruneisen_parameter": 1.06, "slope_cm-1_per_GPa": 4.4, "kinetic_energy_and_motion": "O 100%; stretches La–O"}, {"frequency_cm-1": 503, "symmetry": "Eg", "allowed_in": "Raman", "gruneisen_parameter": 1.18, "slope_cm-1_per_GPa": 5.0, "kinetic_energy_and_motion": "O 100%; stretches La–O"}, {"frequency_cm-1": 512, "symmetry": "Tg", "allowed_in": "Raman", "gruneisen_parameter": 1.33, "slope_cm-1_per_GPa": 5.8, "kinetic_energy_and_motion": "O 97%; stretches La–O"}, {"frequency_cm-1": 512, "symmetry": "Eu", "allowed_in": "neither Raman nor infrared", "gruneisen_parameter": 1.36, "slope_cm-1_per_GPa": 5.8, "kinetic_energy_and_motion": "O 96%; stretches La–O"}], "bulk_modulus_GPa": 119}, "measured": ["Measured on La2O3 (P-3m1): bulk modulus 102 GPa (powder, high-pressure X-ray diffraction).", "Measured on La2O3 (A-type hexagonal, P-3m1): bulk modulus 113 GPa."], "structure": {"cell": {"a": 11.379}, "sites": [["La", "8a", 0, 0, 0], ["La", "24d", 0.2789, 0, 0.25], ["O", "48e", 0.102, 0.1393, 0.6285]], "relaxed_in": "r²SCAN", "starting_structure": "a calculated one from the Materials Project"}, "ground_state": {"method": "r²SCAN", "program": "dft", "energy_above_hull_meV_per_atom": 0, "magnetic_order": "none"}, "notes_on_the_results": {"notes": ["A separate calculation of its harmonic spectrum, by frozen waves, found no imaginary mode at its own wavevectors."]}, "run_times": {"this_property": ["r²SCAN relaxation in a fixed cell, 3 runs (40 atoms, 4×4×4 k-mesh): from 14 s (1 step) to 30 s (4 steps) on 16 vCPUs (AMD EPYC), summing to 69 s.", "r²SCAN DFPT Γ-point phonons with their ground state, 3 runs (40 atoms, 3×3×3 k-mesh): 97 s to 1.9 min each on 16 vCPUs (AMD EPYC), summing to 5.3 min.", "Together these used 1.7 vCPU-hours."]}}